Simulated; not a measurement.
{"step": "TiCpCl3* → TiCl3* + (Cp)*", "covered_by": "Ti*, 25 in the cell, or 17.9 a nm²", "abbreviations": {"Cp": "cyclopentadienyl, C5H5"}, "face": "Al₃Ti(110)", "about": "Part of a network of reactions for the thermal atomic layer deposition of Al3Ti on itself. The slab was cut from the crystal at rev-vdW-DF2's lattice (a = 3.833, c = 8.610 Å), and is 8.1 Å thick, with its lowest 57% of atoms held and Al outermost. In rev-vdW-DF2 it had the lowest surface energy of 23 endings of 9 low-index faces that aren't polar, each in its smallest cell, at chemical potentials midway between those of the film's equilibria with its two neighbouring solids. In rev-vdW-DF2's tests of this slab with Cl, CO and an adatom, a finer k-mesh than the energies' moved an energy of adsorption by up to 0.03 eV (1.9%), a wider cell (where the site was the same) by 0.007 eV (0.5%), and more held layers by 0.07 eV (4.5%), where the percentages are of those energies' mean size.", "method": "Plane-wave PAW DFT in our DFT code. rev-vdW-DF2 made the structures and vibrations, from starts that learned potentials proposed, and r²SCAN+rVV10, optB88-vdW and RPBE are single points on those structures. optB88-vdW is close kin to rev-vdW-DF2, so their agreement shows little. RPBE has no dispersion, so it binds large fragments too weakly, to the slab and to each other. A star marks what is adsorbed. Energies are electronic, with no zero-point energy unless they say so. PET-MAD ran with D3 dispersion. The slab is Al66Ti18, with its lowest 48 atoms held, in a cell of 1.40 nm² by 30 Å, with a dipole correction. Its k-mesh is 2×2 shifted for structures and 3×3 shifted for energies, which are extrapolated from a Gaussian smearing of 0.2 eV. Each energy had a search for lower electronic states. rev-vdW-DF2's also tested for a magnet, and the other methods have spin only where it found one. But r²SCAN+rVV10, which favours magnets, was tried with spin on this layer in any case. In a bond or a structure the slab's atoms are marked (s) and the layer's (l), and z is from the slab's highest atom under the layer alone. Atoms count as bonded within 1.22 times the sum of their covalent radii plus 0.1 Å, and hollows of different stacking aren't told apart. Wavenumbers are with the slab held still, so by the reduced mass the stretch of a bond to one of its atoms is too low, by up to about half where that atom is much the lighter. The layer is held still too, so the stretch of a heavy atom's bond to one of its light atoms can be several times too low. The layer serves as the surface. Its atoms stay near their places in the lowest arrangement found in which all touch the slab, and none of the slab's moves by over about 1.8 Å. Each energy is taken against that layer alone. Whatever the equation names is added to the whole layer. Whether such a layer would form, or last at a process's temperature, isn't tested here. Each reactant and product is at its lowest found, in a cell of its own with the whole layer.", "the_layer_alone_in_rev-vdW-DF2": {"copies_by_their_bonds": {"Ti to 1 Al": 11, "Ti to 4 Al and 1 Ti": 6, "Ti to 5 Al": 6, "Ti to 2 Al": 2}, "contacts_of_bonding_length_between_copies": {"Ti–Ti": 77}, "it_rebuilds_the_face": "It moves atoms of the slab by up to about 1.1 Å."}, "search": "The learned potential PET-MAD began 64 scans, and refined the lowest. DFT tried 4 of its lowest paths, and a lower one may exist. Moves between sites are taken to be faster than the step.", "known_errors": ["Against 15 barriers of small molecules on Ru, Rh, Ir and NiAl, derived from measurements (three are those of functionals that match molecular beams, one of them RPBE), the mean absolute error was 0.41 eV (46% of the mean size) in rev-vdW-DF2, 0.50 (55%) in r²SCAN+rVV10, 0.35 (39%) in optB88-vdW and 0.16 (18%) in RPBE. On average rev-vdW-DF2 put the 7 from the gas 0.56 eV (77%) too low, the 5 splittings on the surface 0.29 eV (31%) too low and the 3 recombinations 0.28 eV (22%) too high. In rev-vdW-DF2, 29 differences between them of over 0.2 eV (0.87 on average) were 58% off, and 86% had the right sign. So rev-vdW-DF2 missed our pass mark (0.2 eV and 25%, with differences under 50% off and 85% right in sign). RPBE met it. Trends between faces are barely tested. No measured case had a halogen, a precursor or a large ligand, or was on Mo or a silicide.", "In all 26 whole reactions that were checked against tabulated enthalpies (of metal halides, carbonyls and RuO₄), all four methods put the way from the gaseous precursor to the film too far uphill, by a mean 1.6 to 1.9 eV a molecule (47% to 57% of the mean size). Their spread doesn't show this error, and how it's shared among the steps is unknown.", "That check is of clean faces. Among spectators only two values were checked, water's binding among O on Ru and CO's barrier to burning among O on Rh (with 0.44 of a layer, against the measured 0.5), and the mean absolute error was 0.18 eV (20% of the mean size) in rev-vdW-DF2, 0.33 (37%) in r²SCAN+rVV10, 0.18 (21%) in optB88-vdW and 0.27 (30%) in RPBE. These are too few for a pass.", "A lower arrangement may exist. A fragment that is no step's reactant has seldom had such a start.", "Of 161 random states and tops on covered faces, a search twice as long from another seed found one lower by over 0.1 eV for 29 (18%), by 1.12 eV at most, and only a higher one for 25. It found one for 1 of the 2 that had none.", "In 14 random cases with no spin in the narrower cells, VASP's r²SCAN+rVV10 gave the saddles' heights over their two ends within 0.008 eV of this program's on average (1.0% of their mean size), and 0.04 eV at worst."], "outcome": "On the lowest proposed path DFT couldn't converge this step's saddle, so the barrier is only an estimate, which may be too high or too low. The top is no stationary point: DFT relaxed it with its reacting coordinates held where PET-MAD's path was highest, and with springs on any other bond within the adsorbate that was about to part. Its distances from the slab were held too, as a first relaxation slid away from that point or was otherwise unsound. ", "in_rev-vdW-DF2": {"apart": {"TiCpCl3*": "Ti to 3 Ti; C to 1 Ti; Cl to 2 Ti (×2); Cl to 3 Ti"}, "at_the_top": {"bonds_to_the_slab_Å": {"Ti1–Ti(l)": [2.91, 3.04, 3.4], "Cl12–Ti(l)": [2.52, 2.58], "Cl13–Ti(l)": [2.45, 2.62, 2.78], "Cl14–Ti(l)": [2.42, 2.5]}, "own_bonds_Å": {"Ti1–C2": 2.26, "Ti1–C4": 2.34, "C2–C4": 1.42, "Ti1–C6": 2.42, "C4–C6": 1.42, "Ti1–C8": 2.4, "C6–C8": 1.42, "Ti1–C10": 2.32, "C2–C10": 1.43, "C8–C10": 1.42, "Ti1–Cl12": 2.58, "Ti1–Cl13": 2.58, "Ti1–Cl14": 2.5}, "bader_charge_e": "not given, as its basins were doubtful", "work_function_eV": {"the_layer_alone": 3.64, "with_it": 3.61}, "moment_of_the_cell_μB": 0.15, "wavenumbers_cm-1": "34 41 66 69 88 113 123 137 147 162 193 203 230 248 265 298 326 383 591 595 756 784 790 821 828 862 894 998 1003 1049 1055 1118 1245 1354 1361 1417 1426 3118 3133 3139 3150 3158", "structure_Å": "Ti1 0.00 0.00 4.48; C2 -1.64 -0.40 5.98; H3 -2.69 -0.33 5.71; C4 -0.85 -1.59 5.97; H5 -1.18 -2.57 5.63; C6 0.43 -1.27 6.50; H7 1.27 -1.95 6.58; C8 0.44 0.10 6.84; H9 1.29 0.65 7.23; C10 -0.84 0.64 6.55; H11 -1.15 1.67 6.70; Cl12 1.83 1.80 4.16; Cl13 -1.50 2.03 3.94; Cl14 1.72 -1.68 3.80; Ti(l) 0.49 2.29 2.01; Ti(l) -2.16 -0.07 2.53; Ti(l) 0.13 -1.57 1.88; Ti(l) 3.08 2.20 2.00; Ti(l) -2.24 2.84 1.75; Ti(l) 3.03 -1.63 1.77"}}, "notes": ["TiCpCl3* is bound differently on the clean face (Cl to 1 Al (×2)), so the two faces' values are of unlike states.", "The clean face's top is no saddle.", "The two faces' tops are bound in unlike ways, so their difference includes a change of path."], "doubts": ["Some of these results are doubtful; see the notes after them."], "notes_on_the_results": {"doubts": ["TiCpCl3* moves distant atoms of the slab or the layer by up to 0.81 Å, so its energy may include a change of the face itself.", "TiCpCl3* has a moment in r²SCAN+rVV10 that differs from rev-vdW-DF2's by over 2 μB, so that energy may include the slab's own magnetism.", "TiCpCl3* had the program's warning on its electronic state: changed order, unconfirmed state.", "In rev-vdW-DF2 2 of 3 starts of TiCpCl3* didn't stay as they were. The lowest of those became TiCpCl* + 2 Cl*, 1.93 eV below the given state, which may be short-lived.", "On PET-MAD 84 of 112 starts of TiCpCl3* broke up, so it may split as it lands. Its state is only the lowest that stayed whole.", "TiCpCl3* on the clean face has a moment in r²SCAN+rVV10 that differs from rev-vdW-DF2's by over 2 μB, so that energy may include the slab's own magnetism.", "The top has a moment in RPBE that differs from rev-vdW-DF2's by over 2 μB, so that energy may include the slab's own magnetism.", "The layer alone had the program's warning on its electronic state: changed order.", "The clean face's top has a moment in r²SCAN+rVV10 that differs from rev-vdW-DF2's by over 2 μB, so that energy may include the slab's own magnetism."]}, "run_times": ["a search for a fragment's layers with the learned potential PET-MAD (114 atoms): 2,484 s on 16 vCPUs (AMD EPYC).", "anneals by molecular dynamics, and relaxations with a learned potential, and not DFT (109 atoms): 107 s on one shared H100.", "relaxations with a learned potential, and not DFT (109 atoms): 1 s on one shared H100.", "rev-vdW-DF2 relaxation of a slab in our DFT code, 3 runs (109 atoms): 222 to 333 s each on 16 vCPUs (AMD EPYC, Intel Xeon).", "rev-vdW-DF2 single point on a slab in our DFT code, with a search for lower electronic states, 3 runs (109 atoms): 84 to 785 s each on 16 vCPUs (AMD EPYC, Intel Xeon).", "a search for a fragment's poses with the learned potential PET-MAD (123 atoms): 2,309 s on 16 vCPUs (Intel Xeon).", "a search for a step's saddles with the learned potential PET-MAD (123 atoms): 5,073 s on 16 vCPUs (AMD EPYC).", "rev-vdW-DF2 search for a saddle and its ends in our DFT code, with the learned potential PET-MAD choosing the steps (123 atoms): 37,816 s on 16 vCPUs (Intel Xeon).", "r²SCAN+rVV10 single point on a slab in our DFT code, with a search for lower electronic states (109 atoms): 562 s on 16 vCPUs (Intel Xeon).", "optB88-vdW single point on a slab in our DFT code, with a search for lower electronic states (109 atoms): 258 s on 16 vCPUs (Intel Xeon).", "RPBE single point on a slab in our DFT code, with a search for lower electronic states (109 atoms): 85 s on 16 vCPUs (Intel Xeon).", "r²SCAN+rVV10 single point on a slab in our DFT code, with a search for lower electronic states, 2 runs (109 to 123 atoms): 2,060 to 2,375 s each on 32 vCPUs (AMD EPYC).", "rev-vdW-DF2 relaxation of a held top in our DFT code, with the learned potential PET-MAD choosing the steps (123 atoms): 715 s on 16 vCPUs (Intel Xeon).", "rev-vdW-DF2 single point on a slab in our DFT code, with a search for lower electronic states (123 atoms): 323 s on 32 vCPUs (AMD EPYC).", "optB88-vdW single point on a slab in our DFT code, with a search for lower electronic states (123 atoms): 589 s on 32 vCPUs (Intel Xeon).", "RPBE single point on a slab in our DFT code, with a search for lower electronic states (123 atoms): 537 s on 32 vCPUs (AMD EPYC).", "rev-vdW-DF2 force constants of an adsorbate by finite differences in our DFT code, 3 runs (123 atoms): 1,328 to 1,986 s each on 16 vCPUs (Intel Xeon)."]}